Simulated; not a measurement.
{"formula": "FeNiP", "space_group": "P-62m", "property": "magnetic ground state among collinear orders", "method": {"name": "r²SCAN", "program": "dft", "known_error": "On metals of V to Ni other than oxides and halides in our tests, it told rightly whether a magnet has a net moment or is an antiferromagnet in 82 of 96, made strong magnets' net moments 14% too large on average, and gave moments to 13 of 22 that have no magnetic order."}, "notes": ["The moments are spins alone, and a site's is that within a sphere whose radius is about 0.4 of its atom's shortest bond.", "A label such as P1 counts that element's sites, in the structure's order.", "A real form can lie above another if it is made at high pressure or temperature. DFT can also misrank two forms, as r²SCAN puts rutile above anatase, and hcp Co above bcc.", "r²SCAN puts the magnetic metals Cr, Fe and Co too low in energy beside many of their compounds, so one that has been made can seem unstable, most of all where that element is among its competing phases.", "r²SCAN can give a metal moments that are too large, or that the real one lacks, and can choose the wrong order."], "caution": "Some of these results are doubtful; see the notes after them.", "structure": {"cell": {"a": 5.809, "c": 3.465}, "sites": [["Fe", "3f", 0.4056, 0, 0], ["Ni", "3g", 0.7452, 0, 0.5], ["P", "1a", 0, 0, 0], ["P", "2d", "1/3", "2/3", 0.5]], "relaxed_in": "r²SCAN", "starting_structure": "a calculated one from the Materials Project"}, "values": {"magnetic_order": "antiferromagnetic", "kind_of_order_is_decided_in_this_method": true, "net_moment_μB_per_formula_unit": 0.0, "site_moments_μB": {"Fe": [2.63, -2.63, 2.5, -2.5], "P1": [0.03, -0.03]}, "list_of_orders": [{"order": "the ground state's order (spins opposed in 2/3 of the Fe–Fe pairs at 3.05 Å, none at 3.43 Å, none at 4.09 Å and 2/3 at 5.80 Å)", "energy_meV_per_magnetic_atom": -56}, {"order": "spins opposed in 2/3 of the Fe–Fe pairs at 3.05 Å, none at 3.43 Å, 2/3 at 4.09 Å and none at 5.80 Å", "energy_meV_per_magnetic_atom": -39}, {"order": "spins opposed in none of the Fe–Fe pairs at 3.05 Å, all at 3.43 Å, none at 4.09 Å and none at 5.80 Å", "energy_meV_per_magnetic_atom": -34}, {"order": "spins opposed in 2/3 of the Fe–Fe pairs at 3.05 Å, all at 3.43 Å, 2/3 at 4.09 Å and none at 5.80 Å", "energy_meV_per_magnetic_atom": -28}, {"order": "parallel spins", "energy_meV_per_magnetic_atom": 0}]}, "ground_state": {"method": "r²SCAN", "program": "dft", "energy_above_hull_meV_per_atom": 12}, "notes_on_the_results": {"notes": ["By their coarse meshes of k-points, the list's energies can be several meV off.", "The crystal lies 12 meV per atom above another structure of this formula, one built by analogy with a form of FeCoP, in space group Pnma.", "Spins are opposed in 2/3 of the Fe–Fe pairs at 3.06 Å and in none at 3.46 Å. The spins form (100) layers 0.9 to 2.0 Å apart, three up and three down.", "This is the lowest state found from 15 collinear starts. The list's distances and energies, per Fe, are from rougher runs with fewer k-points, on the structure relaxed from parallel spins. With the two compared states relaxed and with the full k-points, this state lies 65 meV per Fe below parallel spins. The list leaves out further states, from −26 up.", "In its magnetic order, a distortion strains the crystal by up to 0.4% and shifts atoms by up to 0.02 Å, which is averaged out in the structure that is given."]}}